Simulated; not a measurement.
{"series": "added Br (1/4 for each (1×1) cell), on bare fcc (110) faces of the class: metal", "what_changes": "the material, and with it the slab's cell and thickness", "about": "These values are gathered from the members' own records, and the series may have further members that aren't given here. A pair of members is compared in the methods that have both. The methods disagree on it if two put it in opposite orders, each by more than any stated margin, and it's otherwise too close to tell if one is within that margin. Signs are counted likewise. A percentage is null where the mean size is within the margin. Agreement between methods doesn't show that they're right.", "quantities": [{"quantity": "the mean energy of 1/2 Br₂(g) → Br(surface), in eV", "methods_and_checks": ["r²SCAN+rVV10, on the lowest structures that a search on learned potentials and DFT's relaxations found. A mean or a change counts from the starting surface. RPBE and rev-vdW-DF2 are single points on the r²SCAN+rVV10 structures and lattice, and of those only rev-vdW-DF2 has dispersion. The cell keeps the untreated lattice, so a modified layer can be strained. Energies have no zero-point, thermal or spin–orbit terms, and none is a barrier. Against measurements, r²SCAN+rVV10 overbound atoms on metals by a mean 12% of their bonds (28% for halogens), where RPBE erred by 5%, and its shifts of levels were off by 38%. Both missed our marks."], "members": [{"member": "bare Al(110), at 2.2 per nm²", "note": "The added atoms lie on the surface, and break none of its back bonds.", "r²SCAN+rVV10": -2.19, "RPBE": -1.77, "rev-vdW-DF2": -2.01}, {"member": "bare Cu(110), at 2.8 per nm²", "note": "The added atoms lie on the surface, and break none of its back bonds.", "r²SCAN+rVV10": -2.38, "RPBE": -1.63, "rev-vdW-DF2": -2.03}], "agreement": {"margin": 0.03, "all methods": {"on_each_member's_sign": {"agree": 2, "disagree": 0}, "on_each_pair's_order": {"agree": 0, "disagree": 1}}, "RPBE against r²SCAN+rVV10": {"on_each_member's_sign": {"agree": 2, "disagree": 0}, "on_each_pair's_order": {"agree": 0, "disagree": 1}, "mean_difference": 0.585, "mean_absolute_difference_as_percent_of_the_mean_size": 25.6, "mean_absolute_difference_in_changes_between_members_as_percent_of_their_mean_size": 173.7}, "rev-vdW-DF2 against r²SCAN+rVV10": {"on_each_member's_sign": {"agree": 2, "disagree": 0}, "on_each_pair's_order": {"agree": 0, "disagree": 0, "too_close_to_tell": 1}, "mean_difference": 0.265, "mean_absolute_difference_as_percent_of_the_mean_size": 11.6, "mean_absolute_difference_in_changes_between_members_as_percent_of_their_mean_size": 89.5}}}, {"quantity": "the change of the work function, in eV", "methods_and_checks": ["r²SCAN+rVV10, on the lowest structures that a search on learned potentials and DFT's relaxations found. A mean or a change counts from the starting surface. RPBE and rev-vdW-DF2 are single points on the r²SCAN+rVV10 structures and lattice, and of those only rev-vdW-DF2 has dispersion. The cell keeps the untreated lattice, so a modified layer can be strained. Energies have no zero-point, thermal or spin–orbit terms, and none is a barrier. Against measurements, r²SCAN+rVV10 overbound atoms on metals by a mean 12% of their bonds (28% for halogens), where RPBE erred by 5%, and its shifts of levels were off by 38%. Both missed our marks."], "members": [{"member": "bare Al(110), at 2.2 per nm²", "r²SCAN+rVV10": 0.88, "RPBE": 0.85, "rev-vdW-DF2": 0.84}, {"member": "bare Cu(110), at 2.8 per nm²", "r²SCAN+rVV10": 0.68, "RPBE": 0.68, "rev-vdW-DF2": 0.59}], "agreement": {"margin": 0.03, "all methods": {"on_each_member's_sign": {"agree": 2, "disagree": 0}, "on_each_pair's_order": {"agree": 1, "disagree": 0}}, "RPBE against r²SCAN+rVV10": {"on_each_member's_sign": {"agree": 2, "disagree": 0}, "on_each_pair's_order": {"agree": 1, "disagree": 0}, "mean_difference": -0.015, "mean_absolute_difference_as_percent_of_the_mean_size": 1.9, "mean_absolute_difference_in_changes_between_members_as_percent_of_their_mean_size": 15.0}, "rev-vdW-DF2 against r²SCAN+rVV10": {"on_each_member's_sign": {"agree": 2, "disagree": 0}, "on_each_pair's_order": {"agree": 1, "disagree": 0}, "mean_difference": -0.065, "mean_absolute_difference_as_percent_of_the_mean_size": 8.3, "mean_absolute_difference_in_changes_between_members_as_percent_of_their_mean_size": 25.0}}}]}